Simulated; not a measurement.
{"formula": "Ti4CuN2", "space_group": "Cmcm", "property": "Bader charges", "method": {"name": "r²SCAN, with Bader's analysis of the density", "program": "our DFT code", "known_error": "In our tests on over 100 crystals, our DFT code's and VASP's mean charges of an element differed by 0.01 e in the median, and by about 0.3 e at most, in perchlorates, where our DFT code's match a calculation with all the electrons."}, "notes": ["Sites are numbered by element in the order of the structure's list, and are given only where an element's atoms differ by 0.05 e or more.", "A Bader charge is not an oxidation state: in a salt it's usually smaller, and in an alloy it also counts how the atoms share the space.", "Our own script averages the atoms' charges, and gives any maximum of the density on a bond between two like atoms of a non-metal or metalloid to those atoms.", "Electrons between the atoms, as in an electride, count as an atom's unless the density has a maximum there."], "structure": {"cell": {"a": 3.05, "b": 10.241, "c": 10.756}, "sites": [["Ti", "4a", 0, 0, 0], ["Ti", "4c", 0, 0.4213, 0.25], ["Ti", "8f", 0, 0.2602, 0.606], ["Cu", "4c", 0, 0.1137, 0.25], ["N", "8f", 0, 0.3663, 0.0606]], "relaxed_in": "r²SCAN", "starting_structure": "a calculated one from the Alexandria database"}, "values": {"mean_charges_e": {"Ti": 1.38, "Cu": -1.7, "N": -1.91}, "charges_of_unlike_sites_e": {"Ti1": 1.57, "Ti2": 1.07, "Ti3": 1.44}, "mean_basin_volumes_Å3": {"Ti": 10.2, "Cu": 19.9, "N": 11.8}}, "ground_state": {"method": "r²SCAN", "program": "our DFT code", "energy_above_hull_meV_per_atom": 0, "magnetic_order": "none"}, "run_times": {"this_property": ["Our DFT code, r²SCAN single point with Bader charges (14 atoms, 576 k-points): 13 s on 16 vCPUs (AMD EPYC)."]}}